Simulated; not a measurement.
{"subject": "Diffusion of W along the coincidence interface of Cu(111) with Ti-terminated TiN(111)", "series": ["Solutes and the host's own atoms diffusing along the coincidence interface of Cu(111) with Ti-terminated TiN(111), in which the moving element changes", "Diffusion of W along interfaces of Cu (fcc), in which the liner or cap changes"], "method": "Plane-wave PAW r²SCAN, at a cutoff of 510 eV, with no spin–orbit coupling, zero-point energy, tunnelling or entropy. The periodic cell has 147 sites and one defect, 8.8 Å from its images. Its size is fixed, as are the atoms at its second interface, 14.7 Å away through the Cu and 9.6 Å on the other side. The perfect crystal's cell has 108 sites, and meshes that are about as dense. A learned potential proposed the defect's forms and the hops between them, some of several atoms at once, from 4.5 Å into the Cu, where heights are negative, to 1.0 Å beyond the interface. The guest wasn't tried on the sites of the TiN or inside that, where it may lie lower. An optimiser of ours then relaxed on r²SCAN's forces the forms that might be lowest, and the forms and saddles of the lowest routes, aiming at 0.03 eV/Å, on 6 k-points and with a Gaussian smearing of 0.25 eV. It passed by those of the host's hops that the potential, corrected by the case's DFT results, put about 0.3 eV or more under their route's top. Hops in which atoms pass from site to site in a ring round the cell were left out. Each relaxed hop was traced from end to end, in steps that move no atom by more than about 1 Å, so a short one may have no points but its ends and its top. No frequencies were calculated. Each energy is a single point on 35 k-points, with a search for lower electronic states, extrapolated from a smearing of 0.15 eV. There the program solves a few k-points and interpolates to the rest, and the search's trials take a coarser mesh. The other methods are such single points on r²SCAN's deciding structures, on 35 k-points, scaled to their own volume of Cu: PBEsol (480 eV, lengths × 0.9964) and RPBE (480 eV, lengths × 1.0269). Lengths, charges and moments are r²SCAN's. A route is a chain of hops that carries W on without end, at least partly along the named direction, and its migration barrier is its highest point over that defect's lowest form. A guest and its vacancy or extra atom travel together, within about half the cell's width, so routes on which they part are left out. Each activation energy counts from the lowest state in its own cell, so where the interface binds the mover it can have a higher one than the crystal and still carry more. An activation energy adds the cost of forming that defect from the lowest state of W in the same cell, with the host's atoms taken from or given to the perfect crystal.", "known_errors": "In random cases without a gap, a second search, twice as hard and on another potential, changed the easiest direction's value by 0.03 eV on average (2% of the mean value), and by over 0.1 eV in 4 of 32, and the other direction's by 0.02 eV on average (1% of the mean value), and by over 0.1 eV in 3 of 32. In tests, mostly of metals' grain boundaries, a new search in a cell of about twice the area changed the easiest direction's value by 0.15 eV on average (8% of the mean value), and by over 0.1 eV in 7 of 12, and the other direction's by 0.13 eV on average (6% of the mean value), and by over 0.1 eV in 3 of 11. One ordered boundary or interface at 0 K isn't a real one, which is more disordered and has many routes.", "lab_check": "This sort missed its lab check, of activation energies along wires' interfaces. Differences between liners or caps were off by 0.39 eV, or 128% of their measured size. Real liners and caps are often amorphous, and ours are crystals.", "clean_interface": {"method": "r²SCAN", "surface_cells_of_wire_and_partner": [4, 3], "angle_between_their_shortest_lattice_vectors_deg": 30.0, "wire_strain_percent": 0, "partner_principal_strains_percent": [-2.4, -2.4], "wire_thickness_A": 14.7, "partner_thickness_A": 9.6, "wire_atoms_in_a_full_layer": 12, "wire_atoms_added_at_the_interface": 0, "wires_outer_layers": [{"atoms": 12, "spacing_from_the_partners_first_layer_A": 2.27}], "pairs_across_the_interface": {"Cu-N": {"shortest_A": 3.52}, "Cu-Ti": {"shortest_A": 2.5, "within_3.5_A": {"pairs_per_nm2": 54.2, "mean_A": 2.87}}}, "work_of_separation_J_m2": 3.65, "work_of_parting_one_layer_within_the_wire_J_m2": 3.0, "found_by": "learned potentials' searches over translations and the number of the wire's atoms, with the lowest forms relaxed in r²SCAN. The orientation and termination were chosen, and the interface was kept sharp."}, "in_the_perfect_crystal": [{"defect": "W on a site", "searched": {"PET-MAD": {"starts": 5, "forms": 1}, "r²SCAN": {"forms": 1}}, "forms": [{"form": "A", "W": {"neighbours_A": {"Cu": [2.57, 2.57, 2.57, 2.57, 2.57, 2.57, 2.57, 2.57, 2.57, 2.57, 2.57, 2.57]}, "next_atom_beyond_those_A": 3.58, "Voronoi_volume_A3": 12.0, "from_the_nearest_Cu_site_A": 0.0, "Bader_charge_e": 0.57, "moment_muB": 0.0}, "over_the_lowest_form_eV": {"r²SCAN": 0.0}}], "lowest_form_over_the_lowest_state_of_W_here_eV": {"r²SCAN": 0.0, "PBEsol": 0.0, "RPBE": 0.0}}, {"defect": "W in place of Cu, with one Cu vacancy", "searched": {"PET-MAD": {"starts": 20, "forms": 5, "paths": 8}, "r²SCAN": {"forms": 5, "paths": 1}}, "forms": [{"form": "A", "W": {"neighbours_A": {"Cu": [2.56, 2.56, 2.57, 2.57, 2.57, 2.57, 2.57, 2.57, 2.57, 2.57, 2.58, 2.58]}, "next_atom_beyond_those_A": 3.56, "Voronoi_volume_A3": 12.0, "from_the_nearest_Cu_site_A": 0.02, "Bader_charge_e": 0.57, "moment_muB": 0.0}, "emptiest_Cu_site_before_it_was_emptied": {"neighbours_A": {"Cu": [2.53, 2.53, 2.53, 2.53, 2.53, 2.53, 2.53, 2.53, 2.53, 2.53, 2.53, 2.53]}, "next_atom_beyond_those_A": 3.58, "Voronoi_volume_A3": 11.4}, "nearest_atom_to_that_site_now_A": 2.47, "W_to_that_A": 4.36, "over_the_lowest_form_eV": {"r²SCAN": 0.0}}, {"form": "B", "W": {"neighbours_A": {"Cu": [2.56, 2.56, 2.56, 2.56, 2.56, 2.56, 2.56, 2.57, 2.57, 2.57, 2.57, 2.57]}, "next_atom_beyond_those_A": 3.57, "Voronoi_volume_A3": 11.9, "from_the_nearest_Cu_site_A": 0.0, "Bader_charge_e": 0.56, "moment_muB": 0.0}, "emptiest_Cu_site_before_it_was_emptied": {"neighbours_A": {"Cu": [2.53, 2.53, 2.53, 2.53, 2.53, 2.53, 2.53, 2.53, 2.53, 2.53, 2.53, 2.53]}, "next_atom_beyond_those_A": 3.58, "Voronoi_volume_A3": 11.4}, "nearest_atom_to_that_site_now_A": 2.49, "W_to_that_A": 3.57, "over_the_lowest_form_eV": {"r²SCAN": 0.04}}, {"form": "C", "W": {"neighbours_A": {"Cu": [2.56, 2.56, 2.56, 2.56, 2.57, 2.57, 2.57, 2.57, 2.57, 2.57, 2.58, 2.6]}, "next_atom_beyond_those_A": 3.57, "Voronoi_volume_A3": 12.0, "from_the_nearest_Cu_site_A": 0.02, "Bader_charge_e": 0.57, "moment_muB": 0.0}, "emptiest_Cu_site_before_it_was_emptied": {"neighbours_A": {"Cu": [2.53, 2.53, 2.53, 2.53, 2.53, 2.53, 2.53, 2.53, 2.53, 2.53, 2.53, 2.53]}, "next_atom_beyond_those_A": 3.58, "Voronoi_volume_A3": 11.4}, "nearest_atom_to_that_site_now_A": 2.44, "W_to_that_A": 5.04, "over_the_lowest_form_eV": {"r²SCAN": 0.07}}, {"form": "D", "W": {"neighbours_A": {"Cu": [2.53, 2.53, 2.53, 2.53, 2.56, 2.56, 2.6, 2.6, 2.6, 2.6, 2.61]}, "next_atom_beyond_those_A": 3.46, "Voronoi_volume_A3": 13.0, "from_the_nearest_Cu_site_A": 0.1, "Bader_charge_e": 0.59, "moment_muB": 0.0}, "emptiest_Cu_site_before_it_was_emptied": {"neighbours_A": {"Cu": [2.53, 2.53, 2.53, 2.53, 2.53, 2.53, 2.53, 2.53, 2.53, 2.53, 2.53, 2.53]}, "next_atom_beyond_those_A": 3.58, "Voronoi_volume_A3": 11.4}, "nearest_atom_to_that_site_now_A": 2.43, "W_to_that_A": 2.43, "over_the_lowest_form_eV": {"r²SCAN": 0.11}}], "lowest_form_over_the_lowest_state_of_W_here_eV": {"r²SCAN": 1.12, "PBEsol": 1.21, "RPBE": 0.97}, "main_hops": [{"hop": 1, "between_forms": ["D", "D"], "atoms_that_move_A": [["W", 2.33]], "W_at_the_top": {"neighbours_A": {"Cu": [2.42, 2.43, 2.43, 2.43, 2.72, 2.72, 2.73, 2.73]}, "next_atom_beyond_those_A": 3.27, "Voronoi_volume_A3": 14.8, "Bader_charge_e": 0.61, "moment_muB": 0.35}, "top_over_its_two_ends_eV": {"r²SCAN": [1.05, 1.05]}, "top_over_the_lowest_form_eV": {"r²SCAN": 1.15}}], "lowest_route_in_any_direction": {"hops_in_a_repeat": 5, "repeat_A": 2.53, "highest_hop": 1, "migration_barrier_eV": {"r²SCAN": 1.15, "PBEsol": 1.14, "RPBE": 1.14}}}, {"defect": "W as an interstitial, or on a site beside an interstitial Cu atom", "not_calculated": "The learned potential put this defect's forms, and any routes that it found, over 1 eV above another's."}], "at_the_interface": [{"defect": "W on a site", "searched": {"PET-MAD": {"starts": 20, "forms": 4}, "r²SCAN": {"forms": 2}}, "forms": [{"form": "A", "W": {"height_A": -1.11, "neighbours_A": {"Ti": [2.48], "Cu": [2.5, 2.57, 2.59, 2.59, 2.59, 2.59, 2.63, 2.63, 2.64]}, "next_atom_beyond_those_A": 3.1, "Voronoi_volume_A3": 13.1, "from_the_nearest_Cu_site_A": 0.1, "Bader_charge_e": -0.03, "moment_muB": 0.0}, "over_the_lowest_form_eV": {"r²SCAN": 0.0}}], "lowest_form_over_the_lowest_state_of_W_here_eV": {"r²SCAN": 0.0, "PBEsol": 0.0, "RPBE": 0.0}}, {"defect": "W in place of Cu, with one Cu vacancy", "searched": {"PET-MAD": {"starts": 96, "forms": 73, "paths": 211}, "r²SCAN": {"forms": 15, "paths": 14, "further_tops_looked_at": 15}}, "forms": [{"form": "A", "W": {"height_A": -1.08, "neighbours_A": {"Ti": [2.52, 2.87, 3.15], "Cu": [2.54, 2.55, 2.6, 2.61, 2.61, 2.62, 2.65, 2.66, 2.67]}, "next_atom_beyond_those_A": 3.49, "Voronoi_volume_A3": 13.3, "from_the_nearest_Cu_site_A": 0.33, "Bader_charge_e": -0.1, "moment_muB": 0.0}, "emptiest_Cu_site_before_it_was_emptied": {"height_A": -1.16, "neighbours_A": {"Cu": [2.4, 2.49, 2.53, 2.53, 2.54, 2.54, 2.54, 2.59, 2.66], "Ti": [2.5]}, "next_atom_beyond_those_A": 3.12, "Voronoi_volume_A3": 12.5}, "nearest_atom_to_that_site_now_A": 1.88, "W_to_that_A": 3.93, "over_the_lowest_form_eV": {"r²SCAN": 0.0}}, {"form": "B", "W": {"height_A": -1.07, "neighbours_A": {"Ti": [2.52, 2.86, 3.13], "Cu": [2.54, 2.59, 2.59, 2.6, 2.61, 2.61, 2.62, 2.64, 2.66]}, "next_atom_beyond_those_A": 3.48, "Voronoi_volume_A3": 13.2, "from_the_nearest_Cu_site_A": 0.31, "Bader_charge_e": -0.12, "moment_muB": 0.0}, "emptiest_Cu_site_before_it_was_emptied": {"height_A": -1.16, "neighbours_A": {"Cu": [2.4, 2.49, 2.53, 2.53, 2.54, 2.54, 2.54, 2.59, 2.66], "Ti": [2.5]}, "next_atom_beyond_those_A": 3.12, "Voronoi_volume_A3": 12.5}, "nearest_atom_to_that_site_now_A": 1.96, "W_to_that_A": 3.93, "over_the_lowest_form_eV": {"r²SCAN": 0.06}}, {"form": "C", "W": {"height_A": -1.08, "neighbours_A": {"Ti": [2.52, 2.85], "Cu": [2.53, 2.55, 2.56, 2.57, 2.6, 2.65, 2.65, 2.67]}, "next_atom_beyond_those_A": 3.18, "Voronoi_volume_A3": 14.1, "from_the_nearest_Cu_site_A": 0.34, "Bader_charge_e": -0.17, "moment_muB": 0.0}, "emptiest_Cu_site_before_it_was_emptied": {"height_A": -1.16, "neighbours_A": {"Cu": [2.4, 2.49, 2.53, 2.53, 2.54, 2.54, 2.54, 2.59, 2.66], "Ti": [2.5]}, "next_atom_beyond_those_A": 3.12, "Voronoi_volume_A3": 12.5}, "nearest_atom_to_that_site_now_A": 2.12, "W_to_that_A": 2.31, "over_the_lowest_form_eV": {"r²SCAN": 0.11}}, {"form": "D", "W": {"height_A": -1.1, "neighbours_A": {"Cu": [2.46, 2.54, 2.56, 2.59, 2.67, 2.7, 2.73, 2.77], "Ti": [2.51, 2.81]}, "next_atom_beyond_those_A": 3.25, "Voronoi_volume_A3": 14.0, "from_the_nearest_Cu_site_A": 0.7, "Bader_charge_e": -0.1, "moment_muB": -0.0}, "emptiest_Cu_site_before_it_was_emptied": {"height_A": -1.16, "neighbours_A": {"Cu": [2.4, 2.49, 2.53, 2.53, 2.54, 2.54, 2.54, 2.59, 2.66], "Ti": [2.5]}, "next_atom_beyond_those_A": 3.12, "Voronoi_volume_A3": 12.5}, "nearest_atom_to_that_site_now_A": 1.26, "W_to_that_A": 2.03, "host_atoms_well_off_their_sites": 4, "over_the_lowest_form_eV": {"r²SCAN": 0.43}}], "lowest_form_over_the_lowest_state_of_W_here_eV": {"r²SCAN": 0.89, "PBEsol": 0.99, "RPBE": 0.87}, "main_hops": [{"hop": 1, "between_forms": ["A", "one that isn't listed"], "atoms_that_move_A": [["Cu", 2.58]], "Cu_at_the_top": {"height_A": -1.08, "neighbours_A": {"Cu": [2.29, 2.33, 2.39, 2.65, 2.78], "Ti": [2.58, 2.65]}, "next_atom_beyond_those_A": 3.13, "Voronoi_volume_A3": 14.9, "Bader_charge_e": -0.4, "moment_muB": 0.0}, "top_over_the_lowest_form_eV": {"r²SCAN": 0.75}}, {"hop": 2, "between_forms": ["one that isn't listed", "one that isn't listed"], "atoms_that_move_A": [["W", 1.15], ["Cu", 1.1], ["Cu", 1.04]], "W_at_the_top": {"height_A": -1.06, "neighbours_A": {"Cu": [2.48, 2.49, 2.53, 2.6, 2.66, 2.7, 2.96, 3.03, 3.08], "Ti": [2.58, 2.71]}, "next_atom_beyond_those_A": 3.25, "Voronoi_volume_A3": 14.7, "Bader_charge_e": -0.19, "moment_muB": 0.0}, "top_over_the_lowest_form_eV": {"r²SCAN": 0.8}}, {"hop": 3, "between_forms": ["one that isn't listed", "one that isn't listed"], "atoms_that_move_A": [["Cu", 2.7]], "Cu_at_the_top": {"height_A": -2.13, "neighbours_A": {"Cu": [2.33, 2.36, 2.38, 2.39, 2.63, 2.72, 2.78], "W": [2.75]}, "next_atom_beyond_those_A": 3.08, "Voronoi_volume_A3": 14.3, "Bader_charge_e": -0.03, "moment_muB": -0.0}, "top_over_the_lowest_form_eV": {"r²SCAN": 0.81}}, {"hop": 4, "between_forms": ["D", "C"], "atoms_that_move_A": [["W", 1.75], ["Cu", 1.37], ["Cu", 1.1], ["Cu", 1.01]], "W_at_the_top": {"height_A": -1.05, "neighbours_A": {"Cu": [2.46, 2.54, 2.61, 2.64, 2.77, 2.95, 2.99, 3.01], "Ti": [2.53, 2.85, 2.87]}, "next_atom_beyond_those_A": 3.31, "Voronoi_volume_A3": 15.1, "Bader_charge_e": -0.22, "moment_muB": 0.0}, "top_over_its_two_ends_eV": {"r²SCAN": [0.4, 0.72]}, "top_over_the_lowest_form_eV": {"r²SCAN": 0.83}}], "lowest_route_along_[-101]": {"highest_hop": 4, "migration_barrier_eV": {"r²SCAN": 0.83, "PBEsol": 0.87, "RPBE": 0.77}}, "lowest_route_along_[1-21]": {"highest_hop": 4, "migration_barrier_eV": {"r²SCAN": 0.83, "PBEsol": 0.87, "RPBE": 0.77}}}, {"defect": "W as an interstitial, or on a site beside an interstitial Cu atom", "no_result": "No form of it was relaxed at the interface in an otherwise unchanged host."}], "result": {"in the perfect crystal": {"carried_in_r²SCAN_by": "W in place of Cu, with one Cu vacancy", "activation_energy_eV": {"r²SCAN": 2.27, "PBEsol": 2.36, "RPBE": 2.11}}, "along [-101]": {"carried_in_r²SCAN_by": "W in place of Cu, with one Cu vacancy", "activation_energy_eV": {"r²SCAN": 1.72, "PBEsol": 1.86, "RPBE": 1.63}}, "along [1-21]": {"carried_in_r²SCAN_by": "W in place of Cu, with one Cu vacancy", "activation_energy_eV": {"r²SCAN": 1.72, "PBEsol": 1.86, "RPBE": 1.63}}, "segregation_energy_eV_negative_if_bound": {"r²SCAN": -0.94, "PBEsol": -0.83, "RPBE": -0.87}, "easiest_top_over_the_lowest_state_in_the_perfect_crystal_eV": {"r²SCAN": 0.77, "PBEsol": 1.03, "RPBE": 0.77}, "easiest_direction_less_the_perfect_crystal_eV": {"r²SCAN": -0.55, "PBEsol": -0.5, "RPBE": -0.48}, "agreement": "The methods agree on the sign. In r²SCAN, PBEsol and RPBE the activation energy is lower along the interface. They span 0.07 eV, or 13% of the largest.", "with_the_segregation_energy_counted": {"about": "That difference plus the segregation energy is the change in the activation energy of the flux of W, while it's dilute and in equilibrium with the perfect crystal. A strongly bound one soon fills its sites, and then gains less.", "easiest_direction_less_the_perfect_crystal_eV": {"r²SCAN": -1.5, "PBEsol": -1.32, "RPBE": -1.34}, "agreement": "The methods agree on the sign. In r²SCAN, PBEsol and RPBE that flux has a lower activation energy along the interface. They span 0.18 eV, or 12% of the largest."}, "log10_rates": {"about": "The common logarithm of (kT/h) exp(−E/kT), per second, with that activation energy as E. The prefactor is assumed, and entropies and correlation are left out, so it may be off by a few powers of ten.", "at_100_C": {"easiest direction": {"r²SCAN": -10.3, "PBEsol": -12.2, "RPBE": -9.1, "spread": 3.1}, "perfect crystal": {"r²SCAN": -17.8, "PBEsol": -19.0, "RPBE": -15.6, "spread": 3.4}}, "at_400_C": {"easiest direction": {"r²SCAN": 0.3, "PBEsol": -0.8, "RPBE": 0.9, "spread": 1.7}, "perfect crystal": {"r²SCAN": -3.8, "PBEsol": -4.5, "RPBE": -2.7, "spread": 1.8}}}}, "structures": {"of": "W in place of Cu, with one Cu vacancy, at the interface, relaxed in r²SCAN", "cell_A": [[7.5849, 4.3791, 0.0], [-7.5849, 4.3791, 0.0], [0.0, 0.0, 24.2582]], "interface_at_z_A": 12.13, "symbols": "N N N Ti Ti Ti N N N Ti Ti Ti N N N Ti Ti Ti Cu Cu Cu Cu Cu Cu Cu Cu Cu Cu Cu Cu Ti Ti Ti N N N Ti Ti Ti N N N Ti Ti Ti Ti Ti Ti N N N Ti Ti Ti N N N Ti Ti Ti Ti Ti Ti N N N Ti Ti Ti N N N Ti Ti Ti Cu Cu Cu Cu Cu Cu Cu Cu Cu Cu Cu Cu Cu Cu Cu Cu Cu Cu Cu Cu Cu Cu Cu Cu Cu Cu Cu Cu Cu Cu Cu Cu Cu Cu Cu Cu Cu Cu Cu Cu Cu Cu Cu Cu Cu Cu Cu Cu Cu Cu Cu Cu Cu Cu Cu Cu Cu Cu Cu Cu Cu Cu Cu Cu Cu Cu Cu Cu Cu Cu W", "lowest_form_A": [[-1.7, 2.94, 19.38], [0.83, 1.48, 19.42], [3.36, 0.02, 19.42], [2.54, 1.51, 20.56], [-2.52, 4.37, 20.56], [-0.04, 2.94, 20.56], [-4.22, 7.32, 19.38], [-1.7, 5.86, 19.42], [0.83, 4.4, 19.42], [0.01, 5.89, 20.56], [-5.05, 8.75, 20.56], [-2.57, 7.32, 20.56], [0.83, 7.32, 19.38], [3.36, 5.86, 19.42], [5.89, 4.4, 19.42], [5.06, 5.89, 20.56], [0.01, 8.75, 20.56], [2.49, 7.32, 20.56], [0.97, 2.94, 22.84], [2.03, 0.63, 22.84], [4.56, 0.86, 22.84], [-1.7, 2.94, 22.77], [-1.56, 7.32, 22.84], [-0.5, 5.01, 22.84], [2.03, 5.24, 22.84], [-4.22, 7.32, 22.77], [3.5, 7.32, 22.84], [4.56, 5.01, 22.84], [7.08, 5.24, 22.84], [0.83, 7.32, 22.77], [2.52, 1.53, 13.24], [-2.54, 4.36, 13.26], [-0.03, 2.91, 13.3], [-0.88, 1.43, 14.4], [1.68, 0.02, 14.4], [1.66, 2.92, 14.49], [3.35, 0.01, 15.63], [-1.71, 2.91, 15.63], [0.83, 1.45, 15.65], [-0.02, 0.01, 16.91], [-0.02, 2.93, 16.91], [2.52, 1.47, 16.91], [1.67, 2.93, 18.18], [-0.85, 1.47, 18.18], [1.68, 0.02, 18.19], [0.02, 5.85, 13.25], [-5.11, 8.72, 13.28], [-2.56, 7.28, 13.28], [-3.38, 5.83, 14.43], [-0.86, 4.4, 14.42], [-0.86, 7.3, 14.41], [0.82, 4.39, 15.66], [-4.22, 7.3, 15.66], [-1.7, 5.84, 15.64], [-2.54, 4.38, 16.91], [-2.54, 7.31, 16.92], [-0.01, 5.85, 16.92], [-0.86, 7.32, 18.18], [-3.38, 5.85, 18.18], [-0.85, 4.4, 18.19], [5.04, 5.83, 13.11], [-0.01, 8.75, 13.26], [2.5, 7.3, 13.27], [1.68, 5.84, 14.43], [4.21, 4.38, 14.39], [4.2, 7.28, 14.4], [5.88, 4.39, 15.62], [0.83, 7.31, 15.64], [3.37, 5.84, 15.62], [2.52, 4.39, 16.92], [2.52, 7.31, 16.91], [5.04, 5.85, 16.9], [4.2, 7.31, 18.18], [1.68, 5.85, 18.18], [4.21, 4.4, 18.18], [2.14, 2.24, 0.66], [3.38, 0.08, 0.66], [0.82, 0.07, 0.66], [-0.4, 2.29, 0.65], [3.4, 1.58, 2.72], [2.13, 3.77, 2.73], [-0.4, 3.77, 2.72], [0.87, 1.58, 2.72], [-0.38, 0.9, 4.8], [-1.64, 3.09, 4.8], [0.89, 3.09, 4.78], [2.15, 0.9, 4.79], [0.92, 0.2, 6.84], [-0.36, 2.4, 6.84], [2.16, 2.41, 6.85], [3.43, 0.22, 6.88], [-0.36, 3.88, 8.88], [0.9, 1.69, 8.88], [3.41, 1.75, 8.95], [2.23, 3.94, 8.9], [2.08, 0.84, 10.92], [-0.4, 1.09, 11.01], [-1.6, 3.2, 11.07], [-0.39, 6.62, 0.66], [0.85, 4.45, 0.66], [-1.71, 4.45, 0.66], [-2.93, 6.67, 0.65], [0.88, 5.96, 2.72], [-0.4, 8.15, 2.73], [-2.92, 8.15, 2.73], [-1.66, 5.96, 2.72], [-2.91, 5.28, 4.79], [-4.17, 7.47, 4.8], [-1.64, 7.47, 4.8], [-0.38, 5.28, 4.78], [-1.63, 4.61, 6.84], [-2.9, 6.79, 6.86], [-0.35, 6.78, 6.87], [0.91, 4.59, 6.85], [-2.84, 8.31, 8.96], [-1.65, 6.13, 8.9], [0.91, 6.06, 8.95], [-0.32, 8.28, 8.94], [-1.5, 7.66, 11.03], [-0.5, 5.34, 10.9], [-2.97, 5.57, 11.04], [-3.98, 7.78, 11.08], [4.67, 6.62, 0.66], [5.91, 4.45, 0.66], [3.35, 4.45, 0.66], [2.12, 6.67, 0.65], [5.93, 5.96, 2.73], [4.66, 8.15, 2.73], [2.13, 8.15, 2.73], [3.4, 5.96, 2.72], [2.16, 5.28, 4.79], [0.89, 7.46, 4.79], [3.42, 7.47, 4.81], [4.68, 5.28, 4.8], [3.45, 4.6, 6.86], [2.17, 6.76, 6.87], [4.7, 6.79, 6.88], [5.97, 4.6, 6.88], [2.19, 8.21, 8.91], [3.49, 6.1, 8.97], [5.96, 6.1, 8.95], [4.73, 8.32, 8.94], [3.58, 7.64, 11.02], [2.31, 5.54, 11.06], [0.92, 7.49, 11.06], [1.06, 3.25, 11.04]], "top_of_the_easiest_route_A": [[-1.7, 2.94, 19.38], [0.83, 1.48, 19.42], [3.36, 0.02, 19.42], [2.54, 1.51, 20.56], [-2.52, 4.37, 20.56], [-0.04, 2.94, 20.56], [-4.22, 7.32, 19.38], [-1.7, 5.86, 19.42], [0.83, 4.4, 19.42], [0.01, 5.89, 20.56], [-5.05, 8.75, 20.56], [-2.57, 7.32, 20.56], [0.83, 7.32, 19.38], [3.36, 5.86, 19.42], [5.89, 4.4, 19.42], [5.06, 5.89, 20.56], [0.01, 8.75, 20.56], [2.49, 7.32, 20.56], [0.97, 2.94, 22.84], [2.03, 0.63, 22.84], [4.56, 0.86, 22.84], [-1.7, 2.94, 22.77], [-1.56, 7.32, 22.84], [-0.5, 5.01, 22.84], [2.03, 5.24, 22.84], [-4.22, 7.32, 22.77], [3.5, 7.32, 22.84], [4.56, 5.01, 22.84], [7.08, 5.24, 22.84], [0.83, 7.32, 22.77], [2.49, 1.53, 13.27], [-2.54, 4.4, 13.23], [-0.01, 2.97, 13.27], [-0.85, 1.5, 14.43], [1.67, 0.04, 14.42], [1.67, 2.96, 14.45], [3.36, 0.04, 15.64], [-1.7, 2.97, 15.64], [0.83, 1.49, 15.65], [-0.01, 0.03, 16.91], [-0.01, 2.96, 16.91], [2.52, 1.49, 16.92], [1.67, 2.94, 18.18], [-0.85, 1.48, 18.18], [1.68, 0.03, 18.18], [-0.03, 5.93, 13.22], [-5.05, 8.77, 13.27], [-2.55, 7.34, 13.26], [-3.38, 5.87, 14.41], [-0.87, 4.45, 14.41], [-0.86, 7.35, 14.4], [0.82, 4.43, 15.63], [-4.22, 7.33, 15.65], [-1.7, 5.88, 15.63], [-2.54, 4.41, 16.91], [-2.54, 7.33, 16.91], [-0.01, 5.87, 16.91], [-0.86, 7.32, 18.18], [-3.38, 5.86, 18.18], [-0.85, 4.41, 18.18], [5.05, 5.89, 13.28], [0.02, 8.86, 13.18], [2.5, 7.34, 13.27], [1.66, 5.87, 14.4], [4.2, 4.42, 14.43], [4.2, 7.34, 14.42], [5.89, 4.41, 15.63], [0.82, 7.33, 15.63], [3.35, 5.88, 15.64], [2.51, 4.41, 16.91], [2.51, 7.33, 16.91], [5.05, 5.87, 16.91], [4.2, 7.32, 18.18], [1.68, 5.86, 18.18], [4.2, 4.41, 18.18], [2.15, 2.13, 0.65], [3.4, -0.04, 0.66], [0.84, -0.05, 0.65], [-0.39, 2.18, 0.66], [3.43, 1.38, 2.72], [2.15, 3.55, 2.73], [-0.38, 3.56, 2.73], [0.89, 1.36, 2.72], [-0.36, 0.58, 4.79], [-1.62, 2.78, 4.82], [0.91, 2.77, 4.79], [2.19, 0.59, 4.77], [0.96, -0.23, 6.77], [-0.33, 1.98, 6.87], [2.22, 2.0, 6.83], [3.48, -0.18, 6.88], [-0.34, 3.34, 8.94], [1.03, 1.12, 8.77], [3.52, 1.28, 8.93], [2.14, 3.4, 8.95], [2.78, 0.33, 11.06], [-1.18, -0.84, 11.06], [-1.74, 2.72, 11.13], [-0.38, 6.51, 0.65], [0.86, 4.34, 0.66], [-1.69, 4.33, 0.66], [-2.92, 6.56, 0.67], [0.9, 5.74, 2.71], [-0.38, 7.93, 2.72], [-2.9, 7.95, 2.74], [-1.64, 5.75, 2.72], [-2.88, 4.98, 4.8], [-4.14, 7.16, 4.79], [-1.61, 7.17, 4.8], [-0.35, 4.96, 4.78], [-1.59, 4.19, 6.87], [-2.84, 6.4, 6.87], [-0.32, 6.38, 6.8], [0.93, 4.17, 6.86], [-2.83, 7.77, 9.02], [-1.52, 5.62, 8.88], [0.92, 5.62, 8.88], [-0.25, 7.79, 8.85], [-0.38, 4.67, 11.0], [-2.52, 5.79, 11.06], [-4.46, 7.17, 11.09], [4.68, 6.51, 0.66], [5.92, 4.34, 0.67], [3.36, 4.33, 0.66], [2.14, 6.56, 0.66], [5.95, 5.75, 2.74], [4.68, 7.93, 2.74], [2.16, 7.94, 2.72], [3.42, 5.75, 2.73], [2.18, 4.96, 4.8], [0.92, 7.14, 4.75], [3.45, 7.16, 4.81], [4.71, 4.98, 4.83], [3.46, 4.18, 6.88], [2.22, 6.36, 6.85], [4.75, 6.39, 6.94], [5.98, 4.21, 6.91], [2.27, 7.76, 8.92], [3.48, 5.57, 8.92], [6.05, 5.55, 9.17], [4.76, 7.86, 9.03], [3.51, 6.87, 11.01], [4.45, 4.75, 11.09], [1.95, 4.97, 10.95], [1.05, 7.27, 11.04], [0.67, 1.91, 11.08]]}, "run_times": ["search for forms and paths on the learned potential PET-MAD, 22 runs (107 to 148 atoms): 1 to 2,587 s each on 8 vCPUs (AMD EPYC, AMD EPYC 9755, Intel Xeon).", "search for forms and paths on the learned potential PET-MAD, 3 runs (146 to 148 atoms): 1 to 2,357 s each on 16 vCPUs (AMD EPYC 9755, Intel Xeon 6975P-C, Intel Xeon Platinum 8259CL).", "force constants on the learned potential PET-MAD, from which DFT's optimiser starts, 23 runs (146 to 148 atoms): 62 to 288 s each on 8 vCPUs (AMD EPYC 9755).", "r²SCAN relaxations of forms, paths and saddles in the DFT code, 29 runs (146 to 148 atoms): 16 to 170 s each on one H100.", "r²SCAN single point, with a search for lower electronic states, in the DFT code, 16 runs (107 to 147 atoms): 31 to 52 s each on one H100.", "PBEsol stresses of the perfect crystal, for its lattice, in the DFT code (1 atoms): 4 s on 16 vCPUs (AMD EPYC).", "PBEsol single point, with a search for lower electronic states, in the DFT code, 9 runs (107 to 147 atoms): 24 to 43 s each on one H100.", "RPBE stresses of the perfect crystal, for its lattice, in the DFT code (1 atoms): 5 s on 16 vCPUs (AMD EPYC).", "RPBE single point, with a search for lower electronic states, in the DFT code, 9 runs (107 to 147 atoms): 26 to 48 s each on one H100.", "r²SCAN single point, with a search for lower electronic states, in the DFT code (147 atoms): 46 s on one H200.", "PBEsol single point, with a search for lower electronic states, in the DFT code (147 atoms): 26 s on one H200.", "RPBE single point, with a search for lower electronic states, in the DFT code (147 atoms): 28 s on one H200.", "r²SCAN relaxations of forms, paths and saddles in the DFT code, 6 runs (107 to 108 atoms): 361 to 1,292 s each on 16 vCPUs (AMD EPYC 9755, Intel Xeon Platinum 8488C)."]}